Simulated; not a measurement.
{"formula": "MnSc2VO6", "space_group": "P1", "property": "effective masses", "method": {"name": "r²SCAN+U without spin–orbit coupling or phonons, as the bare bands' conductivity masses, averaged over each edge's carriers at 300 K", "program": "The DFT code and BoltzTraP2 26.3.1"}, "notes": ["A carrier's mass is the harmonic mean over directions.", "The distance to the next band is the least at one k-point, among the states within 0.1 eV of the edge.", "The moments are held in their order, which a real crystal may have lost at 300 K. Another order, even of nearly the same energy, can halve or double a heavy mass.", "These masses can depend strongly on the U, and with the same U two codes differed by a quarter in one of our tests. Real carriers in such a crystal may hop as small polarons, which are left out.", "The remaining notes are on the crystal's structure and ground state.", "In our tests on oxides, the gap in r²SCAN with a U missed measured ones by 0.5 eV on average, and was about as often too wide as too narrow.", "r²SCAN+U can choose the wrong magnetic order, or give one to a crystal that really has none."], "caution": "Some of these results are doubtful; see the notes after them.", "values": {"electron_mass_mₑ": 21, "electron_masses_by_direction_mₑ": {"at 21° from c": 12, "at 23° from [1−10]": 25, "at 10° from [11−1]": 41}, "electron_density_of_states_mass_mₑ": 14, "effective_density_of_conduction_states_at_300_K_per_cm3": 1.3e+21, "distance_to_the_next_conduction_band_of_its_spin_eV": 0.06, "hole_mass_mₑ": 6.1, "hole_masses_by_direction_mₑ": {"at 2° from [1−1−1]": 2.3, "at 14° from [11−1]": 25, "at 18° from [1−11]": 47}, "hole_density_of_states_mass_mₑ": 11, "effective_density_of_valence_states_at_300_K_per_cm3": 9.5e+20, "distance_to_the_next_valence_band_of_its_spin_eV": 0.28}, "structure": {"cell": {"a": 5.204, "b": 5.241, "c": 5.567, "alpha": 61.95, "beta": 62.65, "gamma": 60.47}, "sites": [["Mn", "1a", 0, 0, 0], ["Sc", "1a", 0.2139, 0.2097, 0.3533], ["Sc", "1a", 0.7119, 0.7239, 0.8461], ["V", "1a", 0.5074, 0.5161, 0.4639], ["O", "1a", 0.1297, 0.788, 0.6538], ["O", "1a", 0.3194, 0.6021, 0.1805], ["O", "1a", 0.4046, 0.1402, 0.659], ["O", "1a", 0.5982, 0.9034, 0.1695], ["O", "1a", 0.7659, 0.4277, 0.6476], ["O", "1a", 0.8923, 0.3235, 0.1731]], "relaxed_in": "r²SCAN+U (U = 1.7 eV on Mn and 1 eV on V)", "starting_structure": "a calculated one from the Alexandria database"}, "ground_state": {"method": "r²SCAN+U", "program": "dft", "energy_above_hull_meV_per_atom": 46, "magnetic_order": "antiferromagnetic"}, "notes_on_the_results": {"notes": ["The gap of these bands, 1.21 eV, is well under HSE06's, 2.45, but HSE06 can overstate the gaps of such compounds, so either may be the nearer.", "The magnetic cell is twice as large as the crystal's primitive cell. That folds the bands, so the next band can be the same one, brought from another wavevector."], "on_the_method": {"known_error": "We have no test on magnets or on bands as narrow as its electrons' and holes', whose masses depend strongly on the functional and the U, and whose real carriers often hop as small polarons."}}, "run_times": {"this_property": ["r²SCAN+U single point with band energies, 5 runs (20 atoms, 192 k-points, spin-polarised): from 45 s (bands at 1 k-point) to 2.1 min (bands at 320 k-points) on 16 vCPUs (AMD EPYC), summing to 7.6 min.", "BoltzTraP2, band interpolation and Boltzmann transport (20 atoms, 8 bands, 378 irreducible k-points): 5 s on 4 vCPUs (Intel Xeon).", "Together these used 2.0 vCPU-hours."]}}